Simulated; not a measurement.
{"formula": "C2H7GdO8S", "space_group": "P-1", "property": "electric field gradients and quadrupole couplings", "method": {"name": "r²SCAN+rVV10", "program": "dft", "known_error": "In our tests on 74 crystals, none a known magnet or with a U, 83 quadrupole couplings lay typically 10% from the measured ones, but small ones can be far off, and in four salts with nearly degenerate d orbitals Fe's Mössbauer splittings were mostly 1.6 to 3 times too large."}, "notes": ["The gradients are for atoms at rest. Vzz is the tensor's principal value of largest size. A coupling is the size of eQVzz/h, for the isotope's tabulated quadrupole moment Q (Stone, IAEA, INDC(NDS)-0833, 2021). A site's number counts its element's sites in the structure's order.", "Spin–orbit coupling is left out, which can move the gradients at and beside Gd. In our tests it moved some heavy elements' by next to nothing, and Bi's in Bi₂Se₃ by over half.", "The gradient at Gd is less sure than the known error says: in our tests on three metals, Gd's was 0.4 to 1.6 times the measured one.", "The gradients are those of the magnetic state, whose order, uneven filling of the orbitals or slight distortion can give a site a gradient or an asymmetry that the structure's symmetry forbids. Where it makes a site's atoms differ, the largest is given. An NQR line leaves out the hyperfine field of that order, which would split it.", "Our tests had no ²H. Where water or a CH₃, NH₃ or NH₄ group turns, a measured coupling is an average, and can be far smaller.", "The remaining notes are on the crystal's structure and ground state.", "The gap in r²SCAN+rVV10 is typically 20 to 30% too narrow, by our tests.", "r²SCAN+rVV10 can choose the wrong magnetic order, or give one to a crystal that really has none."], "caution": "Some of these results are doubtful; see the notes after them.", "values": {"sites": {"Gd": {"Vzz_1e21_V_per_m2": 5.53, "asymmetry": 0.48, "isotope": "155Gd", "quadrupole_coupling_size_MHz": 170, "highest_NQR_line_MHz": 88.0}, "H1": {"Vzz_1e21_V_per_m2": 3.38, "asymmetry": 0.11, "isotope": "2H", "quadrupole_coupling_size_MHz": 0.234, "highest_NQR_line_MHz": 0.181}, "H2": {"Vzz_1e21_V_per_m2": 3.12, "asymmetry": 0.1, "isotope": "2H", "quadrupole_coupling_size_MHz": 0.216, "highest_NQR_line_MHz": 0.167}, "H3": {"Vzz_1e21_V_per_m2": 3.66, "asymmetry": 0.14, "isotope": "2H", "quadrupole_coupling_size_MHz": 0.253, "highest_NQR_line_MHz": 0.198}, "H4": {"Vzz_1e21_V_per_m2": 3.58, "asymmetry": 0.14, "isotope": "2H", "quadrupole_coupling_size_MHz": 0.247, "highest_NQR_line_MHz": 0.194}, "H5": {"Vzz_1e21_V_per_m2": 2.86, "asymmetry": 0.06, "isotope": "2H", "quadrupole_coupling_size_MHz": 0.197, "highest_NQR_line_MHz": 0.151}, "H6": {"Vzz_1e21_V_per_m2": 2.71, "asymmetry": 0.04, "isotope": "2H", "quadrupole_coupling_size_MHz": 0.187, "highest_NQR_line_MHz": 0.143}, "H7": {"Vzz_1e21_V_per_m2": 2.82, "asymmetry": 0.05, "isotope": "2H", "quadrupole_coupling_size_MHz": 0.195, "highest_NQR_line_MHz": 0.149}, "C1": {"Vzz_1e21_V_per_m2": 4.36, "asymmetry": 0.59}, "C2": {"Vzz_1e21_V_per_m2": 1.11, "asymmetry": 0.33}, "O1": {"Vzz_1e21_V_per_m2": -11.9, "asymmetry": 0.88, "Vzz_axis": "at 87° to the line to its nearest atom, an H", "isotope": "17O", "quadrupole_coupling_size_MHz": 7.39, "highest_NQR_line_MHz": 1.99}, "O2": {"Vzz_1e21_V_per_m2": 13.8, "asymmetry": 0.07, "Vzz_axis": "towards a neighbouring S", "isotope": "17O", "quadrupole_coupling_size_MHz": 8.53, "highest_NQR_line_MHz": 2.56}, "O3": {"Vzz_1e21_V_per_m2": -10.9, "asymmetry": 0.9, "Vzz_axis": "at 90° to its shortest bond (to C)", "isotope": "17O", "quadrupole_coupling_size_MHz": 6.73, "highest_NQR_line_MHz": 1.81}, "O4": {"Vzz_1e21_V_per_m2": -10.8, "asymmetry": 0.87, "Vzz_axis": "at 89° to its shortest bond (to C)", "isotope": "17O", "quadrupole_coupling_size_MHz": 6.68, "highest_NQR_line_MHz": 1.81}, "O5": {"Vzz_1e21_V_per_m2": 13.7, "asymmetry": 0.24, "Vzz_axis": "towards a neighbouring S", "isotope": "17O", "quadrupole_coupling_size_MHz": 8.51, "highest_NQR_line_MHz": 2.52}, "O6": {"Vzz_1e21_V_per_m2": -14.4, "asymmetry": 0.73, "Vzz_axis": "at 89° to the line to its nearest atom, an H", "isotope": "17O", "quadrupole_coupling_size_MHz": 8.9, "highest_NQR_line_MHz": 2.46}, "O7": {"Vzz_1e21_V_per_m2": 13.1, "asymmetry": 0.15, "Vzz_axis": "towards a neighbouring S", "isotope": "17O", "quadrupole_coupling_size_MHz": 8.14, "highest_NQR_line_MHz": 2.43}, "O8": {"Vzz_1e21_V_per_m2": 13.9, "asymmetry": 0.02, "Vzz_axis": "towards a neighbouring S", "isotope": "17O", "quadrupole_coupling_size_MHz": 8.59, "highest_NQR_line_MHz": 2.58}, "S": {"Vzz_1e21_V_per_m2": -1.02, "asymmetry": 0.91, "isotope": "33S", "quadrupole_coupling_size_MHz": 1.71, "highest_NQR_line_MHz": 0.964}}}, "structure": {"cell": {"a": 6.693, "b": 6.812, "c": 8.557, "alpha": 68.32, "beta": 89.84, "gamma": 72.83}, "sites": [["Gd", "2i", 0.1185, 0.1477, 0.1323], ["H", "2i", 0.0724, 0.5206, 0.7108], ["H", "2i", 0.1155, 0.2962, 0.4268], ["H", "2i", 0.1759, 0.8188, 0.5069], ["H", "2i", 0.4036, 0.8159, 0.4486], ["H", "2i", 0.485, 0.3135, 0.2804], ["H", "2i", 0.4139, 0.4716, 0.8381], ["H", "2i", 0.4531, 0.5514, 0.3354], ["C", "2i", 0.2614, 0.6148, 0.1147], ["C", "2i", 0.4574, 0.4915, 0.2336], ["O", "2i", -0.0032, 0.6811, 0.6589], ["O", "2i", 0.1624, 0.9722, 0.7368], ["O", "2i", 0.1722, 0.8196, 0.0809], ["O", "2i", 0.1811, 0.5199, 0.0401], ["O", "2i", 0.21, 0.2406, 0.8457], ["O", "2i", 0.2524, 0.8747, 0.4119], ["O", "2i", 0.3166, 0.2502, 0.5743], ["O", "2i", 0.4885, 0.0513, 0.1681], ["S", "2i", 0.3005, 0.1014, 0.7473]], "relaxed_in": "r²SCAN+rVV10", "starting_structure": "a calculated one from the Materials Project"}, "ground_state": {"method": "r²SCAN+rVV10", "program": "dft", "energy_above_hull_meV_per_atom": 31, "magnetic_order": "ferromagnetic", "kind_of_order_is_decided_in_this_method": false}, "notes_on_the_results": {"notes": ["By Löwdin's projections, O2's p orbital along the axis of Vzz holds 1.44 electrons, and the two across it 1.79 each on average; O6's p orbital along the axis of Vzz holds 1.94 electrons, and the two across it 1.56 each on average; O8's p orbital along the axis of Vzz holds 1.44 electrons, and the two across it 1.79 each on average. These counts move charge from anions to cations, so they compare only between sites with like neighbours, and to about 0.03 electron. In our tests such counts followed large changes of a gradient, but not always those of about 10%.", "Where the asymmetry is near 1, Vzz's sign and axis say little.", "The remaining notes are on the crystal's structure and ground state.", "The magnetic order is undecided, since the lowest states are too close to rank with confidence."]}, "run_times": {"this_property": ["r²SCAN+rVV10 single point with electric field gradients (38 atoms, 120 k-points, spin-polarised): 1.8 min on 16 vCPUs (AMD EPYC).", "r²SCAN+rVV10 single point (38 atoms, 120 k-points, spin-polarised): 2.0 min on 16 vCPUs (AMD EPYC).", "Together these used 60 vCPU-minutes."]}}